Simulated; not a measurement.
{"formula": "LiCa2InGe2", "space_group": "Pnma", "property": "spin–orbit splittings at the band edges", "method": {"name": "r²SCAN with spin–orbit coupling", "program": "dft", "known_error": "In our tests on 11 semiconductors with no atom heavier than tellurium, r²SCAN's split-off energies were typically 5% under the measured ones (in Carrier and Wei, arXiv:cond-mat/0403409), while its gaps are usually too narrow, and its spin splittings have had only one test against measurement (Sakano et al., arXiv:1205.3005)."}, "notes": ["The bands, and so the gap, were made self-consistent with spin–orbit coupling, with no atom moved.", "The crystal has an inversion, which with time reversal keeps every level twofold, so no band's spins are split."], "caution": "Some of these results are doubtful; see the notes after them.", "structure": {"cell": {"a": 7.234, "b": 4.423, "c": 16.834}, "sites": [["Li", "4c", 0.0132, 0.25, 0.0671], ["Ca", "4c", 0.0094, 0.25, 0.7797], ["Ca", "4c", 0.1571, 0.25, 0.5625], ["In", "4c", 0.1587, 0.25, 0.3464], ["Ge", "4c", 0.2289, 0.25, 0.9363], ["Ge", "4c", 0.2765, 0.25, 0.1861]], "relaxed_in": "r²SCAN", "starting_structure": "a measured one from the Crystallography Open Database"}, "values": {"r²SCAN_gap_without_the_coupling_eV": 0.2, "r²SCAN_gap_with_the_coupling_eV": 0.18, "valence_top_at": "Γ", "conduction_bottom_at": "Γ", "valence_spin_splitting_meV": 0, "valence_spin_splitting_coefficient_α_eV_Å": 0, "conduction_spin_splitting_meV": 0, "conduction_spin_splitting_coefficient_α_eV_Å": 0}, "ground_state": {"method": "r²SCAN", "program": "dft", "energy_above_hull_meV_per_atom": 0, "magnetic_order": "none"}, "notes_on_the_results": {"notes": ["Without the coupling, the valence edge at Γ has three levels within 309 meV. With it, the second pair of levels there lies 235 meV lower than the first, and the third 378 meV lower. The closest fit to one threefold level has a split-off energy of 170 meV. That doesn't count as a value, since levels so far apart may be unrelated, and fit by chance.", "Without the coupling, the conduction edge at Γ has three levels within 108 meV. With it, the second pair of levels there lies 94 meV higher than the first, and the third 111 meV higher. The closest fit to one threefold level has a split-off energy of 13 meV. That doesn't count as a value, since unrelated levels can fit so small an energy by chance.", "The remaining notes are on the crystal's structure and ground state.", "In r²SCAN, a gap as narrow as this crystal's is often half the real one, or less."]}, "run_times": {"this_property": ["r²SCAN+SOC single point with band energies (24 atoms, 30 k-points, with a search for the band edges over many further k-points): 51 s on 16 vCPUs (AMD EPYC)."]}}